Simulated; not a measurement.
{"formula": "TiSnO3", "space_group": "R-3", "property": "spin–orbit splittings at the band edges", "method": {"name": "r²SCAN with spin–orbit coupling", "program": "dft", "known_error": "In our tests on 11 semiconductors with no atom heavier than tellurium, r²SCAN's split-off energies were typically 5% under the measured ones (in Carrier and Wei, arXiv:cond-mat/0403409), while its gaps are usually too narrow, and its spin splittings have had only one test against measurement (Sakano et al., arXiv:1205.3005)."}, "notes": ["The bands, and so the gap, were made self-consistent with spin–orbit coupling, with no atom moved.", "The crystal has an inversion, which with time reversal keeps every level twofold, so no band's spins are split.", "Coordinates of k are in the reciprocal axes of the conventional cell.", "The remaining notes are on the crystal's structure and ground state.", "The gap in r²SCAN+rVV10 is typically 20 to 30% too narrow, by our tests."], "values": {"r²SCAN_gap_without_the_coupling_eV": 1.25, "r²SCAN_gap_with_the_coupling_eV": 1.24, "valence_top_at": "Γ", "conduction_bottom_at": "near k = (0.44, 0.03, 0.08)", "valence_spin_splitting_meV": 0, "valence_spin_splitting_coefficient_α_eV_Å": 0, "conduction_spin_splitting_meV": 0, "conduction_spin_splitting_coefficient_α_eV_Å": 0}, "measured": ["Measured: band gap 1.82 eV (powder, diffuse reflectance)."], "structure": {"cell": {"a": 5.062, "c": 20.54}, "sites": [["Ti", "6c", 0, 0, 0.1701], ["Sn", "6c", 0, 0, 0.393], ["O", "18f", 0.0012, 0.3555, 0.5519]], "relaxed_in": "r²SCAN+rVV10", "starting_structure": "a calculated one from the Materials Project"}, "ground_state": {"method": "r²SCAN+rVV10", "program": "dft", "energy_above_hull_meV_per_atom": 27, "magnetic_order": "none"}, "notes_on_the_results": {"notes": ["Without the coupling, neither edge is a threefold level that lies clear of the other bands, so no split-off energy is given."]}, "run_times": {"this_property": ["r²SCAN single point, 2 runs (10 atoms): 3 s (81 k-points) and 10 s (256 k-points) on 4 vCPUs.", "r²SCAN single point with band energies, 3 runs (10 atoms, 81 k-points): from 7 s (bands at 33 k-points) to 12 s (bands at 69 k-points) on 4 vCPUs, summing to 27 s.", "r²SCAN+SOC single point with band energies (10 atoms, 81 k-points, with a search for the band edges): 2.4 min on 16 vCPUs (AMD EPYC).", "Together these used 40 vCPU-minutes."]}}